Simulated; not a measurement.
{"formula": "YMg7", "space_group": "Fm-3m", "property": "orbital make-up of the electronic states", "method": {"name": "r²SCAN, with Löwdin's projections of the states", "program": "our DFT code", "known_error": "In our tests on 61 crystals, our DFT code and VASP agreed within 0.05 eV on a centre and 1 point on a share nine times in ten, but another choice of orbitals often changes a share by 10 to 60% of itself, and typically moves a centre by 0.1 eV, or by 0.3 for an early metal's d and 0.7 for a metal's p."}, "notes": ["Our DFT code projects the states on free atoms' orbitals, made orthogonal by Löwdin's method, and our own script averages over energy, so counts and shares are approximate.", "A shell's centre is the mean energy of the middle 80% of its filled states, over all its element's atoms, and its marks are the means around their 10% and 90% points. Its count includes its share of the bonds, so a formally empty shell has one too.", "Energies are from the Fermi level, and states are counted down to −17 eV. A shell may have gaps between its marks, so its centre is a mean and needn't be a level. Weight in a distant band can pull a mark far out, and the centre too.", "Densities of states are of both spins, and are converged to about 5%, except beside narrow peaks and in dips. Those at the Fermi level are averaged over about 0.1 eV, so beside a steep edge they take in its tail.", "The d shell of Y is wide enough to take in part of the neighbours' states, so its weight in the filled states and at the Fermi level can be too high.", "The remaining notes are on the crystal's structure and ground state.", "r²SCAN can give a metal moments that are too large, or that the real one lacks, and can choose the wrong order."], "caution": "Some of these results are doubtful; see the notes after them.", "structure": {"cell": {"a": 9.222}, "sites": [["Y", "4a", 0, 0, 0], ["Mg", "4b", 0.5, 0.5, 0.5], ["Mg", "24d", 0, 0.25, 0.25]], "relaxed_in": "r²SCAN", "starting_structure": "a calculated one from the Alexandria database"}, "values": {"filled_shells": {"Y 4d": {"electrons_per_atom": 3.1, "centre_eV": -1.02, "lower_mark_eV": -3.1, "upper_mark_eV": -0.1}}, "states_at_the_fermi_level_per_eV_per_atom": 0.5, "mean_states_per_eV_per_atom_in_ranges_from_the_fermi_level": {"−1.5 to 0 eV": 0.55, "−0.3 to 0 eV": 0.71, "0 to 0.3 eV": 0.5, "0 to 1.5 eV": 0.44}, "shares_at_the_fermi_level_percent": {"Y 4d": 40, "the rest": 60}, "states_at_the_fermi_level_per_eV_per_atom_of_its_element": {"Y 4d": 1.6}}, "ground_state": {"method": "r²SCAN", "program": "our DFT code", "energy_above_hull_meV_per_atom": 78, "magnetic_order": "ferromagnetic"}, "notes_on_the_results": {"notes": ["Within 1.5 eV of the Fermi level the density of states, per eV and atom and averaged over about 0.1 eV, is highest (0.78) at −0.25 eV. It stays above half of that from −1.18 to +0.78 eV. Within 1.5 eV of the Fermi level it is lowest (0.34) at +0.85 eV.", "The rest of the states lies in shells that aren't named, such as most elements' outer s, or in no orbital, as between the atoms. At the Fermi level it is so large that the named shells are a poor description. Most metals' empty p shells aren't projected on, so their neighbours' counts and shares take in part of that weight.", "The remaining notes are on the crystal's structure and ground state.", "Another structure of this formula, one from Alexandria in space group I4/mmm, lies 66 meV per atom below the crystal."]}, "run_times": {"this_property": ["Our DFT code, r²SCAN single point with density of states, 3 runs (8 atoms, 13×13×13 k-mesh for the density of states, spin-polarised): from 20 s (7×7×7 k-mesh) to 1.9 min (10×10×10 k-mesh) on 16 vCPUs (Intel Xeon), summing to 2.6 min."]}}